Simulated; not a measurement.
{"formula": "BaNiPuO6", "space_group": "C2/c", "property": "orbital make-up of the electronic states", "method": {"name": "r²SCAN+U (U = 2.4 eV on Ni and 1 eV on Pu), with Löwdin's projections of the states", "program": "dft", "known_error": "We haven't tested it with a U on an f shell, and without a U another choice of orbitals often changes a share by 10 to 60% of itself, and typically moves a centre by 0.1 eV, or by 0.3 for an early metal's d and 0.7 for a metal's p."}, "notes": ["The DFT code projects the states on free atoms' orbitals, made orthogonal by Löwdin's method, and our own script averages over energy, so counts and shares are approximate.", "A shell's centre is the mean energy of the middle 80% of its filled states, over all its element's atoms, and its marks are the means around their 10% and 90% points. Its count includes its share of the bonds, so a formally empty shell has one too.", "What a shell has below the lowest energy that is counted, as in the 2s bands of N, O and F, is left out, so its count can be short.", "Energies are from the valence-band top, and states are counted down to −12 eV, or −17 for Ba 5p. A shell may have gaps between its marks, so its centre is a mean and needn't be a level. Weight in a distant band can pull a mark far out, and the centre too.", "The U lowers the filled states of the shell that it acts on and raises the empty ones, so these figures depend on its size.", "In reality the 5f states of Pu are much changed by spin–orbit coupling and by correlation, which are left out, so their figures are only a rough guide.", "The shares of the highest filled and the lowest empty state are means over any states that are degenerate with them. Those within 0.3 eV can differ, since a flatter band nearby can outweigh that state.", "The rest of the states lies in shells that aren't named, such as most elements' outer s, or in no orbital, as between the atoms. Most metals' empty p shells aren't projected on, so their neighbours' counts and shares take in part of that weight.", "The empty d shell of Ba is projected on for the shares, and not for the counts.", "The d shells of Ba and Pu are wide enough to take in part of the neighbours' states, so their weight in the filled states can be too high.", "These states are calculated without spin–orbit coupling, which would split Ba 5p.", "The remaining notes are on the crystal's structure and ground state.", "In our tests on oxides, the gap in r²SCAN with a U missed measured ones by 0.5 eV on average, and was about as often too wide as too narrow.", "r²SCAN+U can choose the wrong magnetic order, or give one to a crystal that really has none."], "caution": "The crystal's structure or ground state is in some doubt; see the notes after the results.", "values": {"filled_shells": {"Ba 5p": {"electrons_per_atom": 5.9, "centre_eV": -10.43, "lower_mark_eV": -10.5, "upper_mark_eV": -9.3}, "Ni 3d": {"electrons_per_atom": 8.0, "centre_eV": -3.36, "lower_mark_eV": -5.0, "upper_mark_eV": -1.0}, "Pu 6d": {"electrons_per_atom": 1.6, "centre_eV": -3.75, "lower_mark_eV": -5.1, "upper_mark_eV": -1.8}, "Pu 5f": {"electrons_per_atom": 4.7, "centre_eV": -2.07, "lower_mark_eV": -3.7, "upper_mark_eV": -0.9}, "O 2p": {"electrons_per_atom": 4.7, "centre_eV": -2.48, "lower_mark_eV": -4.6, "upper_mark_eV": -0.5}}, "shares_within_0.3_eV_of_the_valence_band_top_percent": {"O 2p": 74, "Ni 3d": 16, "Pu 5f": 4, "Ba 5d": 1, "the rest": 5}, "shares_within_0.3_eV_of_the_conduction_band_bottom_percent": {"O 2p": 44, "Ni 3d": 31, "Pu 5f": 19, "Ba 5d": 1, "Pu 6d": 1, "the rest": 4}, "shares_of_the_highest_filled_state_percent": {"O 2p": 75, "Ni 3d": 15, "Pu 5f": 3, "Ba 5d": 1, "the rest": 6}, "shares_of_the_lowest_empty_state_percent": {"O 2p": 42, "Ni 3d": 31, "Pu 5f": 20, "Ba 5d": 3, "Pu 6d": 1, "the rest": 4}}, "structure": {"cell": {"a": 5.34, "b": 8.838, "c": 11.793, "beta": 91.97}, "sites": [["Ba", "4a", 0, 0, 0], ["Ni", "4e", 0, 0.3204, 0.25], ["Pu", "4e", 0, 0.6556, 0.25], ["O", "8f", 0.1232, 0.4805, 0.3445], ["O", "8f", 0.1704, 0.1997, 0.8495], ["O", "8f", 0.1747, 0.1753, 0.339]], "relaxed_in": "r²SCAN+U (U = 2.4 eV on Ni and 1 eV on Pu)", "starting_structure": "a calculated one from the Alexandria database"}, "ground_state": {"method": "r²SCAN+U", "program": "dft", "energy_above_hull_meV_per_atom": 136, "magnetic_order": "antiferromagnetic"}, "notes_on_the_results": {"notes": ["The highest energy at which Ba 5p holds most of the states is −10.16 eV, and the next band begins 4.65 eV above that.", "The remaining notes are on the crystal's structure and ground state.", "The crystal's relaxation began in space group P-31c with 18 atoms in the primitive cell, and didn't keep that symmetry.", "The ground state's moments on plutonium are the spins alone, without the orbital moments that spin–orbit coupling brings. The real moments on plutonium, and their order, may be quite different, or they may vanish.", "Against the structure on which the magnetic orders were first compared, the lowest one's relaxation strains the crystal by up to 3.3% and shifts atoms by up to 0.17 Å.", "The electrons with a U may settle in several states, and this is the lowest that a search found in this cell."]}, "run_times": {"this_property": ["r²SCAN+U single point with density of states, 2 runs (36 atoms, 45 k-points, 385-point k-mesh for the density of states, spin-polarised): 97 s to 1.9 min each on 16 vCPUs (AMD EPYC).", "Of these, the runs added for the analysis of the shells (methods run: r²SCAN+U) used 26 vCPU-minutes.", "Of these, the runs added for the analysis of the band edges (methods run: r²SCAN+U) used 30 vCPU-minutes.", "A calculation may also rest on runs that weren't added for it."]}}